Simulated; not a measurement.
{"formula": "Cs2HoTmSe4", "space_group": "P2/m", "property": "electric field gradients and quadrupole couplings", "method": {"name": "r²SCAN+rVV10", "program": "our DFT code", "known_error": "In our tests on 74 crystals, 83 quadrupole couplings of various elements lay typically 10% from the measured ones, and within 25% four times in five, though small ones can be far off."}, "notes": ["The gradients are for atoms at rest. Vzz is the tensor's principal value of largest size. A coupling is the size of eQVzz/h, for the isotope's tabulated quadrupole moment Q (Stone, IAEA, INDC(NDS)-0833, 2021). A site's number counts its element's sites in the structure's order.", "Any hyperfine field from the 4f moments of Ho and Tm is left out.", "The remaining notes are on the crystal's structure and ground state.", "Ho and Tm are calculated as trivalent, with their 4f electrons held in the core, so those moments and levels are left out. Their PAW files are pslibrary's, regenerated with an added f projector that was set by agreement with VASP.", "Tm's empty 4f level may really lie below the conduction band, and narrow the gap.", "The gap in r²SCAN+rVV10 is usually too narrow, unless a real 4f level lies inside it."], "structure": {"cell": {"a": 7.214, "b": 4.166, "c": 8.643, "beta": 106.15}, "sites": [["Cs", "1a", 0, 0, 0], ["Cs", "1e", 0.5, 0.5, 0], ["Ho", "1f", 0, 0.5, 0.5], ["Tm", "1g", 0.5, 0, 0.5], ["Se", "2m", 0.2304, 0, 0.6854], ["Se", "2n", 0.2736, 0.5, 0.3154]], "relaxed_in": "r²SCAN+rVV10", "starting_structure": "a calculated one from the Alexandria database"}, "values": {"sites": {"Cs1": {"Vzz_1e21_V_per_m2": -15.8, "asymmetry": 0.01, "Vzz_axis": "at 43° to its shortest bond (to Se)", "isotope": "133Cs", "quadrupole_coupling_size_MHz": 1.31, "highest_NQR_line_MHz": 0.281}, "Cs2": {"Vzz_1e21_V_per_m2": -16.2, "asymmetry": 0.01, "Vzz_axis": "at 42° to its shortest bond (to Se)", "isotope": "133Cs", "quadrupole_coupling_size_MHz": 1.34, "highest_NQR_line_MHz": 0.287}, "Ho": {"Vzz_1e21_V_per_m2": null}, "Tm": {"Vzz_1e21_V_per_m2": null}, "Se1": {"Vzz_1e21_V_per_m2": 0.63, "asymmetry": 0.76}, "Se2": {"Vzz_1e21_V_per_m2": -0.84, "asymmetry": 0.75}}}, "ground_state": {"method": "r²SCAN+rVV10", "program": "our DFT code", "energy_above_hull_meV_per_atom": 1, "magnetic_order_without_4f_moments": "none"}, "notes_on_the_results": {"notes": ["In 10²¹ V/m², Vzz comes out as +3.08 (asymmetry 0.12) at Ho and +2.86 (asymmetry 0.08) at Tm. That isn't given as a value, since the 4f electrons are frozen as a round shell, which leaves out their own gradient."]}, "run_times": {"this_property": ["Our DFT code, r²SCAN+rVV10 single point with electric field gradients (8 atoms, 144 k-points): 30 s on 4 vCPUs (Intel Xeon)."]}}